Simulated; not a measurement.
{"formula": "Nb6SbTe", "space_group": "Pm-3", "property": "surface energy and work function", "of": {"face": "(1 1 0)", "termination": "half a plane of SbTe, with 2 Nb at 0.93 Å beneath it as cut"}, "method": {"name": "r²SCAN on a slab", "program": "dft", "known_error": "In our r²SCAN tests, work functions were 0.2 eV too low on average and up to 0.7 (37 faces of 16 crystals), and five elements' mean surface energies within 21% of measurement; compounds' are untested."}, "notes": ["The surface stress is rough: in our test on one face of a metal, it went from 0.8 to 1.9 N/m with the mesh and the thickness.", "The cut leaves half of one plane on each side, and a face that ends in a whole plane can have very different values.", "The cut breaks 25.4 Nb–Nb (2.64 to 3.23 Å), 15.3 Nb–Sb (2.95 Å) and 15.3 Nb–Te (2.95 Å) bonds per nm², for the two new faces together.", "The slab is bare and stoichiometric. A learned potential (PET-OMat) chose its cut and starting positions, from which r²SCAN relaxed it. A reconstruction may have been missed, and no other thickness was tried.", "The values leave out spin–orbit coupling."], "values": {"surface_energy_J_per_m2": 1.91, "work_function_eV": 4.06, "tensile_surface_stress_averaged_over_directions_N_per_m": 2.6, "outer_atoms_move_out_from_slab_middle_A": {"Sb": -0.07, "Te": -0.04}}, "structure": {"cell": {"a": 5.272}, "sites": [["Nb", "6f", 0.2501, 0, 0.5], ["Sb", "1a", 0, 0, 0], ["Te", "1b", 0.5, 0.5, 0.5]], "relaxed_in": "r²SCAN", "starting_structure": "a guess, made by putting other elements into another crystal's structure, and relaxing or resizing it with learned potentials", "slab": {"atoms": 48, "thickness_A": 11.2, "surface_cell": {"a": 7.46, "b": 10.54, "gamma": 90.0}}}, "ground_state": {"method": "r²SCAN", "program": "dft", "energy_above_hull_meV_per_atom": 1, "magnetic_order": "none"}, "notes_on_the_results": {"notes": ["Another cut of this face gives 1.89 J/m², as the mean of its two sides.", "Another cut of this face gives 1.9 J/m², as the mean of its two sides."]}, "run_times": {"this_property": ["The learned potential PET-OMat, first guess at the structure, which DFT may not use (8 atoms): 13 s on 4 vCPUs (AMD EPYC).", "The learned potential PET-OMat, screening and relaxations of candidate slabs, 3 runs (at most 112 atoms): from 53 s (1 face) to 2.4 min (9 faces) on 16 vCPUs (AMD EPYC), summing to 4.7 min.", "r²SCAN relaxation in a fixed cell, 8 runs (cell with vacuum): from 19 s (32 atoms, 25 k-points, 6 steps) to 3.4 min (48 atoms, 28 k-points, 7 steps) on 16 vCPUs, summing to 10 min.", "r²SCAN single point, 13 runs: from 25 s (16 atoms, 792 k-points) to 3.8 min (64 atoms, 40 k-points, cell with vacuum) on 16 vCPUs, summing to 18 min.", "r²SCAN single point, 3 runs (8 atoms): from 60 s (1,573 k-points) to 3.0 min (1,408 k-points) on 4 vCPUs (Intel Xeon), summing to 5.8 min.", "Together these used 9.2 vCPU-hours.", "These runs were for 8 cuts of its faces together."]}}